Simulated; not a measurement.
{"formula": "Na3Fe2PdO6", "space_group": "C2/m", "property": "orbital make-up of the electronic states", "method": {"name": "r²SCAN+U (U = 2.5 eV on Fe), with Löwdin's projections of the states", "program": "our DFT code", "known_error": "In our tests on eleven compounds of Cr to Ni, VASP's U, which acts on other orbitals than our DFT code's, gave the d states 1 to 9 points more of the valence edge, in one made the lowest empty state another band's, and moved the d states' centre up by up to 0.4 eV and the anion's p down by up to 0.6 in the five where those were compared, while another choice of orbitals often changes a share by 10 to 60% of itself."}, "notes": ["Our DFT code projects the states on free atoms' orbitals, made orthogonal by Löwdin's method, and our own script averages over energy, so counts and shares are approximate.", "A shell's centre is the mean energy of the middle 80% of its filled states, over all its element's atoms, and its marks are the means around their 10% and 90% points. Its count includes its share of the bonds, so a formally empty shell has one too.", "What a shell has below the lowest energy that is counted, as in the 2s bands of N, O and F, is left out, so its count can be short.", "Energies are from the valence-band top, and states are counted down to −12 eV. A shell may have gaps between its marks, so its centre is a mean and needn't be a level. Weight in a distant band can pull a mark far out, and the centre too.", "The U lowers the filled states of the shell that it acts on and raises the empty ones, so these figures depend on its size.", "The shares of the highest filled and the lowest empty state are means over any states that are degenerate with them. Those within 0.3 eV can differ, since a flatter band nearby can outweigh that state.", "The rest of the states lies in shells that aren't named, such as most elements' outer s, or in no orbital, as between the atoms. Most metals' empty p shells aren't projected on, so their neighbours' counts and shares take in part of that weight.", "The remaining notes are on the crystal's structure and ground state.", "r²SCAN+U can choose the wrong magnetic order, or give one to a crystal that really has none."], "caution": "The crystal's structure or ground state is in some doubt; see the notes after the results.", "structure": {"cell": {"a": 5.407, "b": 9.059, "c": 5.678, "beta": 110.19}, "sites": [["Na", "2a", 0, 0, 0], ["Na", "4g", 0, 0.3358, 0], ["Fe", "4h", 0, 0.1632, 0.5], ["Pd", "2d", 0, 0.5, 0.5], ["O", "4i", 0.2121, 0, 0.7193], ["O", "8j", 0.2354, 0.3307, 0.6986]], "relaxed_in": "r²SCAN+U (U = 2.5 eV on Fe)", "starting_structure": "a calculated one from the Alexandria database"}, "values": {"filled_shells": {"Fe 3d": {"electrons_per_atom": 5.7, "centre_eV": -6.36, "lower_mark_eV": -7.5, "upper_mark_eV": -2.6}, "Pd 4d": {"electrons_per_atom": 8.2, "centre_eV": -3.28, "lower_mark_eV": -5.7, "upper_mark_eV": -0.9}, "O 2p": {"electrons_per_atom": 5.2, "centre_eV": -3.33, "lower_mark_eV": -5.8, "upper_mark_eV": -1.2}}, "shares_within_0.3_eV_of_the_valence_band_top_percent": {"O 2p": 52, "Pd 4d": 40, "Fe 3d": 3, "the rest": 5}, "shares_within_0.3_eV_of_the_conduction_band_bottom_percent": {"Pd 4d": 40, "O 2p": 36, "Fe 3d": 18, "the rest": 6}, "shares_of_the_highest_filled_state_percent": {"O 2p": 53, "Pd 4d": 39, "Fe 3d": 3, "the rest": 5}, "shares_of_the_lowest_empty_state_percent": {"Pd 4d": 49, "O 2p": 33, "Fe 3d": 12, "the rest": 6}}, "ground_state": {"method": "r²SCAN+U", "program": "our DFT code", "energy_above_hull_meV_per_atom": 36, "magnetic_order": "antiferromagnetic"}, "notes_on_the_results": {"notes": ["The remaining notes are on the crystal's structure and ground state.", "The crystal has moments on Pd, which has no U, and in our tests on such compounds the gap in r²SCAN+U was typically a third of HSE06's."]}, "run_times": {"this_property": ["Our DFT code, r²SCAN+U single point with density of states (24 atoms, 80 k-points, 704-point k-mesh for the density of states, spin-polarised): 79 s on 16 vCPUs (Intel Xeon)."]}}